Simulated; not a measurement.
{"film": "amorphous Al₂O₃", "gas": "O₂", "method": "Plane-wave PAW DFT in VASP 6.6.1, at Γ, in fixed periodic cells with one neutral molecule or atom of the gas. The learned potential PET-MAD-S 1.6, with D3, proposed the sites and paths, and chose the optimiser's steps. It knows no spin, so it was shown N₂ in place of O₂. The search can therefore miss places where O₂ takes an electron from the film or reacts with it. Any structure here was then relaxed on r²SCAN+rVV10's own forces, with a cutoff of 400 eV and VASP's standard PAW datasets for most non-metals. Those settings also gave the vibrations, and leave multiple bonds such as N₂'s about 1% too long. Energies are single points at those structures, with more accurate datasets and a cutoff of 600 eV, in r²SCAN+rVV10, rev-vdW-DF2, PBE0-D3(BJ) and r²SCAN. The last lacks long-range dispersion, and any of them may prefer another site or path than the first's. O₂ is held in its triplet. Energies have no zero-point or thermal term, unless they say so.", "cells": "The film is modelled by 6 periodic cells, with no surface, which were chosen from 8 for a low energy and a wide gap. First the learned potential PET-MAD-S 1.6 quenched them from the melt at a median of about 60 K/ps, with springs to keep hot anions from pairing. r²SCAN, in an earlier build of our DFT code, then aged each by keeping whichever of over 100 local disturbances lowered it, and r²SCAN+rVV10 relaxed it to zero stress. This case tried 5 of them, with their atoms relaxed again in VASP.", "check_against_measurements": "This case has no verdict of its own. r²SCAN+rVV10's medians, with zero-point energy, were compared with measurements by marks that were set beforehand. Plain, melt-quenched amorphous SiO₂ passes, against silica glass. For He, Ne, H₂, O₂, Ar and N₂ the barriers to diffusion are off by 0.11 eV (14%) on average, and the permeabilities, at 200 to 1,000 °C, by a factor of 5. With Kr too, the permeabilities' activation energies are off by 0.16 eV (19%). Ar's barriers are too high, and O₂'s and N₂'s too low. SiO₂ of ordinary density that was built by bond switching is too open: its permeabilities are about 30 times too high, and their activation energies just miss their mark of 25%. A looser set of four barriers to diffusion, whose real films may differ from these cells, is off by 44%, and misses its mark of 35%. He's in amorphous ZrSiO₄ is within 1%, and water's is too low by under 10% in SiO₂ and by about a quarter in porous SiCOH, but H₂'s in hydrogenated carbon is six times too high. Against membranes that probably have pores or defects, with no mark, the activation energies of He and H₂ in SiC:H are six to eight times too high, and in the most methylated SiCOH, He's is about 20% too high and CO₂'s a third of the measured one. So a deposited film may pass a gas far more easily than these cells do.", "known_errors": "These are of the barrier to permeation in r²SCAN+rVV10, with percentages of the values' mean size. A case's cells scatter by 0.42 eV (37%) on average, as a standard deviation, so a median of five is itself rough. In cells of 22 films, nearly all of light elements, eight k-points or single points in a second code (our DFT code) each moved it by under 0.01 eV (under 1%) on average. Relaxing at the final settings moved it by 0.02 eV (1%), mostly through one cell that fell by a fifth. In the learned potential, eight copies of the cell with one molecule lowered it by 0.04 eV (3%) on average, and by up to 0.12 eV, in the 20 that converged. A harder search from another seed gave the same value, to 0.03 eV, in 24 of 28 cells, a lower one in two, a higher one in one, and no path in one. ", "film_alone": {"atoms_in_a_cell": {"Al": 44, "O": 66}, "density_g_per_cm3": 3.18, "median_gap_at_Γ_eV": {"r²SCAN+rVV10": 4.31, "rev-vdW-DF2": 3.71, "PBE0-D3(BJ)": 6.23, "r²SCAN": 4.39}}, "definitions": "A cell's path is the lowest that was found on which the gas can go on without end, in any one direction, through the periodic film. A window is a narrow place between two voids, and a top is a maximum of the energy along a path. The barrier to permeation is the highest top's energy minus the free gas's, and is negative where the whole path lies below that. The barrier to diffusion is that top's energy minus the cell's lowest site's, for a gas that has come to equilibrium among the sites. The gas has to stay whole, with no new covalent bond, though it may bind to a metal's ion, and H₂O, NH₃, HF and H₂ to any cation. Nothing here includes pinholes, cracks, grain boundaries, pores wider than a cell or transport after a reaction, any of which can carry far more in a real film. The potential searched the windows, dropping any hop in which the gas reacts, and it alone shows that a path joins up. DFT converged those of its tops that could be the highest, and their rivals, and then relaxed to both sides of the highest. A ring is a loop of the film's bonds at that top. The gas is followed in straight lines from the top to the minima on both sides, and may cross the smallest ring well before or after the top, which counts only if that ring is still whole. A larger ring is also named if one was found around the gas at the top. A top's lowest vibration is taken for the one along the path, and is left out. The gas's vibrations are harmonic, with the film held. One whose force constant is negative or under 0.05 eV/Å² is listed as soft, and is raised to that wherever it's used. The film's strain energy is that of its atoms as they stand, with the gas taken away, minus the relaxed film's. Two of the film's atoms count as bonded up to 0.33 Å beyond their covalent radii's sum, but not a metal to a metal, Si or Ge, nor two cations that only share an edge. A bond is listed as broken or made only if their distance also changes by more than 0.5 Å.", "cells_with_a_value": 5, "doubts": ["Some of these results are doubtful; see the notes after them."], "median_barrier_to_permeation_eV": {"r²SCAN+rVV10": 4.39, "rev-vdW-DF2": 4.17, "PBE0-D3(BJ)": 4.94, "r²SCAN": 4.75}, "methods_with_dispersion_agree_on_that": {"on_the_sign": true, "spread_eV": 0.77, "as_a_percent_of_r²SCAN+rVV10's": 18}, "median_barrier_to_diffusion_eV": {"r²SCAN+rVV10": 3.91, "rev-vdW-DF2": 3.42, "PBE0-D3(BJ)": 4.25, "r²SCAN": 3.94}, "r²SCAN+rVV10's_medians_with_the_gas's_zero-point_energy_eV": {"permeation": 4.44, "diffusion": 3.92}, "rough_permeability": {"about": "By transition-state theory at each cell's highest top alone: (kT/h) × (q_top/q_gas) × exp(−E/kT) × L²/(3V) ÷ RT. E is the barrier to permeation with no zero-point energy, L the path's repeat and V the cell's volume. q_top is the partition function of the gas's vibrations there, less the lowest, and q_gas the free ideal gas's in a unit volume, both from the bottoms of their wells. Every method takes r²SCAN+rVV10's vibrations. For a dilute gas, the flux through a film is this times the difference in pressure, divided by the thickness. It leaves out other paths and tops, tunnelling, the film's own motion and any change in the film on heating. It's therefore uncertain by a power of ten at best, and by many where the barrier is high, the film is cold or the cells differ.", "median_log10_of_mol_per_m_s_Pa": {"25 °C": {"r²SCAN+rVV10": -90.8, "rev-vdW-DF2": -87.4, "PBE0-D3(BJ)": -100.1, "r²SCAN": -96.9}, "200 °C": {"r²SCAN+rVV10": -63.1, "rev-vdW-DF2": -61.0, "PBE0-D3(BJ)": -69.0, "r²SCAN": -67.0}, "400 °C": {"r²SCAN+rVV10": -49.0, "rev-vdW-DF2": -47.6, "PBE0-D3(BJ)": -53.2, "r²SCAN": -51.7}}, "r²SCAN+rVV10's_in_each_cell": {"25 °C": [-96.4, -89.5, -80.6, -97.1, -90.8], "200 °C": [-66.7, -62.4, -56.8, -67.0, -63.1], "400 °C": [-51.6, -48.6, -44.6, -51.7, -49.0]}}, "by_cell": {"cell 1": {"search": "The potential tried 72 windows and relaxed 112 hops among 74 sites, in 71,031 force calls. The path repeats after 10.5 Å. DFT was run at 3 of its 10 tops, and at 13 of rival paths.", "highest_top": {"energy_above_the_free_gas_eV": {"r²SCAN+rVV10": 4.72, "rev-vdW-DF2": 4.49, "PBE0-D3(BJ)": 5.4, "r²SCAN": 5.05}, "r²SCAN+rVV10": {"it_is": "a converged saddle", "zero-point_energy_above_the_free_gas's_eV": 0.05, "gas's_wavenumbers_per_cm": [220, 310, 390, 450, 1110], "gas's_bonds_Å": [1.329], "nearest_contacts_Å": "O···Al 1.92, O···O 2.30, O···O 2.31, O···Al 2.35, O···O 2.37, O···O 2.37", "gas's_Bader_charge": -0.78, "gas's_share_of_its_free_spin": 0.61, "from_its_centre_to_the_untouched_film's_nearest_atom_Å": 1.63, "film's_largest_move_Å": "O 1.68", "film's_strain_energy_eV": 2.97, "film's_bonds_changed": {"broken": {"Al–O": 1}, "made": {"Al–O": 1}}, "gas's_atoms_from_its_centre_Å": "O -0.64 0.17 0.06; O 0.64 -0.17 -0.06", "film's_atoms_within_4_Å_of_that_centre": "Al -0.23 1.59 -1.16; O 0.61 2.09 0.42; O 0.00 -0.43 2.19; Al -0.59 -1.88 1.21; O -1.37 -2.04 -0.38; O -0.94 0.33 -2.28; Al -0.32 1.60 1.96; O 0.55 -1.60 -2.26; Al -1.37 -1.35 -2.07; O 1.02 -2.53 0.79; Al 1.13 -2.72 -0.95; O -1.98 2.11 1.22; O 0.97 1.86 -2.42; Al 0.68 0.18 -3.18; Al -3.14 0.86 0.63; O -1.63 2.65 -1.19; O -3.45 -0.91 0.86; O -1.02 1.04 3.55; Al -3.24 -2.26 -0.38; Al 2.06 -2.54 2.27; O 2.83 -2.49 -1.30; O -3.19 -1.41 -1.94"}}, "barrier_to_diffusion_eV": {"r²SCAN+rVV10": 4.21, "rev-vdW-DF2": 3.84, "PBE0-D3(BJ)": 4.67, "r²SCAN": 4.21}}, "cell 2": {"search": "The potential tried 72 windows and relaxed 106 hops among 55 sites, in 74,383 force calls. The path repeats after 10.4 Å. DFT was run at 3 of its 9 tops, and at 8 of rival paths. It found a dip beside the highest, and so searched on beyond that.", "highest_top": {"energy_above_the_free_gas_eV": {"r²SCAN+rVV10": 4.3, "rev-vdW-DF2": 4.17, "PBE0-D3(BJ)": 4.83, "r²SCAN": 4.64}, "r²SCAN+rVV10": {"it_is": "the highest of a few structures that were relaxed across the path, as no saddle converged near the proposed one", "zero-point_energy_above_the_free_gas's_eV": 0.07, "gas's_wavenumbers_per_cm": [230, 320, 370, 450, 1330], "gas's_bonds_Å": [1.268], "nearest_contacts_Å": "O···Al 2.02, O···O 2.02, O···Al 2.02, O···O 2.26, O···O 2.40, O···O 2.41", "gas's_Bader_charge": -0.57, "gas's_share_of_its_free_spin": 0.74, "from_its_centre_to_the_untouched_film's_nearest_atom_Å": 1.63, "film's_largest_move_Å": "O 0.82", "film's_strain_energy_eV": 2.37, "film's_bonds_changed": {"broken": {"Al–O": 2}, "made": {"Al–O": 2}}, "gas's_atoms_from_its_centre_Å": "O 0.45 0.43 0.10; O -0.45 -0.43 -0.10", "film's_atoms_within_4_Å_of_that_centre": "Al -2.06 0.61 -0.76; O 0.71 1.48 -1.62; Al 2.31 -0.15 0.64; O -2.06 0.91 1.08; O 1.52 -1.77 1.09; O 2.17 -0.84 -1.09; O 1.40 0.49 2.15; Al 1.23 -2.40 -0.56; Al 0.49 -1.10 2.49; O -1.49 0.09 -2.34; O -1.16 -1.74 1.97; Al -2.46 -0.83 1.28; O -0.26 -2.44 -1.54; O -2.76 -1.00 -0.49; Al 2.08 0.38 -2.34; Al -1.84 -1.73 -1.94; O 0.27 3.05 0.98; Al 0.12 3.12 -0.92; O 2.84 1.59 0.20; Al -0.42 1.24 -3.16; Al 1.40 2.29 2.39; O -2.68 2.18 -1.09; Al -2.17 2.29 2.21; O 1.07 0.29 -3.80"}}, "barrier_to_diffusion_eV": {"r²SCAN+rVV10": 3.91, "rev-vdW-DF2": 3.42, "PBE0-D3(BJ)": 4.25, "r²SCAN": 3.94}}, "cell 3": {"search": "The potential tried 70 windows and relaxed 133 hops among 72 sites, in 73,422 force calls. The path repeats after 10.4 Å. DFT was run at 4 of its 12 tops, and at 8 of rival paths.", "highest_top": {"energy_above_the_free_gas_eV": {"r²SCAN+rVV10": 3.77, "rev-vdW-DF2": 3.66, "PBE0-D3(BJ)": 4.33, "r²SCAN": 4.12}, "r²SCAN+rVV10": {"it_is": "a converged saddle", "zero-point_energy_above_the_free_gas's_eV": 0.06, "gas's_wavenumbers_per_cm": [250, 300, 380, 420, 1260], "gas's_bonds_Å": [1.277], "nearest_contacts_Å": "O···Al 2.14, O···O 2.19, O···O 2.19, O···Al 2.21, O···O 2.31, O···O 2.32", "gas's_Bader_charge": -0.54, "gas's_share_of_its_free_spin": 0.77, "from_its_centre_to_the_untouched_film's_nearest_atom_Å": 1.92, "film's_largest_move_Å": "O 0.42", "film's_strain_energy_eV": 1.23, "film's_bonds_changed": "none", "gas's_atoms_from_its_centre_Å": "O -0.58 -0.19 -0.18; O 0.58 0.19 0.18", "film's_atoms_within_4_Å_of_that_centre": "Al 0.58 -2.08 -0.21; O 0.03 0.65 -2.24; O -0.45 0.31 2.33; O -0.95 -2.04 0.94; O 1.94 -1.15 -1.12; Al 0.17 2.22 -1.25; Al -1.14 -0.66 -2.18; O 0.96 2.33 0.47; O -1.35 2.19 -0.11; Al -0.51 1.99 1.55; O 1.60 -1.75 1.38; O -0.40 -2.23 -1.76; Al -0.18 -1.53 2.59; Al -2.60 -1.52 0.43; Al 1.82 0.07 -2.50; O -2.70 -1.01 -1.31; Al 2.97 -0.56 1.30; O 2.54 0.82 2.31; O -3.23 -0.26 1.52; Al -2.18 0.35 2.90; O 2.18 1.82 -2.41; Al 2.21 2.44 1.75; O -2.05 2.16 2.49; O 1.16 -3.75 -0.03"}}, "barrier_to_diffusion_eV": {"r²SCAN+rVV10": 3.34, "rev-vdW-DF2": 3.06, "PBE0-D3(BJ)": 3.61, "r²SCAN": 3.37}, "the_step_across_that_top_in_r²SCAN+rVV10": {"gas's_move_Å": 1.7, "film's_largest_move_Å": 0.4, "smallest_ring_found_that_the_gas_passes_through": "Al₅O₅", "top_above_the_minima_on_its_two_sides,_at_the_relaxations'_settings_eV": [0.53, 0.68]}}, "cell 4": {"search": "The potential tried 70 windows and relaxed 114 hops among 76 sites, in 68,438 force calls. The path repeats after 10.4 Å. DFT was run at 2 of its 10 tops, and at 14 of rival paths. It found a dip beside the highest, and so searched on beyond that.", "highest_top": {"energy_above_the_free_gas_eV": {"r²SCAN+rVV10": 4.76, "rev-vdW-DF2": 4.7, "PBE0-D3(BJ)": 5.05, "r²SCAN": 5.1}, "r²SCAN+rVV10": {"it_is": "a converged saddle", "zero-point_energy_above_the_free_gas's_eV": 0.05, "gas's_wavenumbers_per_cm": [240, 270, 280, 310, 1350], "gas's_bonds_Å": [1.26], "nearest_contacts_Å": "O···O 2.14, O···Al 2.29, O···Al 2.30, O···O 2.31, O···O 2.46, O···Al 2.55", "gas's_Bader_charge": -0.34, "gas's_share_of_its_free_spin": 0.85, "from_its_centre_to_the_untouched_film's_nearest_atom_Å": 1.27, "film's_largest_move_Å": "O 2.51", "film's_strain_energy_eV": 4.09, "part_of_that_which_stays_once_the_film_is_relaxed_without_the_gas_eV": 2.63, "film's_bonds_changed": {"broken": {"Al–O": 2}, "made": {"Al–O": 4}}, "gas's_atoms_from_its_centre_Å": "O -0.22 -0.58 -0.11; O 0.22 0.58 0.11", "film's_atoms_within_4_Å_of_that_centre": "O -1.29 1.63 -0.99; O 2.01 -0.06 -1.22; O -0.36 0.11 2.45; Al 0.91 -1.14 -2.02; Al -1.66 -0.84 1.66; O 2.32 0.09 1.75; O -2.86 -0.06 0.56; O -1.21 -2.49 1.29; Al -0.29 -3.13 -0.12; O -0.62 -1.34 -2.79; O 0.89 -2.75 -1.37; Al -2.91 1.19 -0.67; Al 1.26 -0.49 3.04; Al 3.32 -0.51 0.22; Al -0.39 1.91 2.76; O 1.04 2.79 1.78; Al -0.80 3.23 -1.09; Al 2.54 1.83 1.64; O -1.81 2.57 1.78; O 3.00 -2.28 0.58; O 1.03 -2.33 3.00"}}, "barrier_to_diffusion_eV": {"r²SCAN+rVV10": 4.35, "rev-vdW-DF2": 4.13, "PBE0-D3(BJ)": 4.37, "r²SCAN": 4.35}, "the_step_across_that_top_in_r²SCAN+rVV10": {"gas's_move_Å": 0.4, "film's_largest_move_Å": 1.2, "top_above_the_minima_on_its_two_sides,_at_the_relaxations'_settings_eV": [0.2, 0.4]}}, "cell 5": {"search": "The potential tried 70 windows and relaxed 111 hops among 83 sites, in 69,348 force calls. The path repeats after 10.5 Å. DFT was run at 2 of its 14 tops, and at 2 of rival paths.", "highest_top": {"energy_above_the_free_gas_eV": {"r²SCAN+rVV10": 4.39, "rev-vdW-DF2": 4.03, "PBE0-D3(BJ)": 4.94, "r²SCAN": 4.75}, "r²SCAN+rVV10": {"it_is": "a structure that was relaxed across the path, where the energy was still rising", "zero-point_energy_above_the_free_gas's_eV": 0.05, "gas's_wavenumbers_per_cm": [210, 260, 380, 460, 1150], "gas's_bonds_Å": [1.307], "nearest_contacts_Å": "O···Al 2.02, O···O 2.11, O···O 2.33, O···O 2.34, O···Al 2.36, O···Al 2.48", "gas's_Bader_charge": -0.61, "gas's_share_of_its_free_spin": 0.7, "from_its_centre_to_the_untouched_film's_nearest_atom_Å": 1.2, "film's_largest_move_Å": "Al 1.21", "film's_strain_energy_eV": 4.03, "part_of_that_which_stays_once_the_film_is_relaxed_without_the_gas_eV": 0.37, "film's_bonds_changed": {"broken": {"Al–O": 6}, "made": {"Al–O": 8}}, "gas's_atoms_from_its_centre_Å": "O -0.15 0.49 -0.40; O 0.15 -0.49 0.40", "film's_atoms_within_4_Å_of_that_centre": "Al 0.90 -0.17 -1.99; O -0.32 -1.64 -1.59; O 1.44 1.64 0.85; Al -2.20 1.21 0.54; O 0.43 -0.69 2.48; O 2.50 -0.11 -1.20; O -2.69 0.24 -0.85; Al -1.93 -0.92 -1.93; Al -0.25 -2.86 -0.25; Al 1.28 0.83 2.45; O -1.20 2.62 0.81; O -2.29 0.37 2.11; O 1.18 -2.80 0.78; O 0.34 1.22 -2.89; Al 3.04 0.99 0.29; Al 0.55 3.16 1.31; O -1.68 -3.00 0.63; O 2.98 0.31 2.16; Al 1.23 -2.33 2.59; O 0.72 -1.19 -3.54; O 0.51 2.27 3.13"}}, "barrier_to_diffusion_eV": {"r²SCAN+rVV10": 3.37, "rev-vdW-DF2": 2.97, "PBE0-D3(BJ)": 3.57, "r²SCAN": 3.38}}}, "notes_on_the_results": {"doubts": ["The gas broke up or bonded to the film in r²SCAN+rVV10's runs at 14 of 69 sites and tops. Those runs are left out. Many starts force it into tight places, so that share isn't a likelihood. Such a reaction could hold it more tightly, or carry it through in another form. A path also has to go round any hop in which it reacts, which can make the barrier far higher.", "In r²SCAN+rVV10 the gas reacts with the film on its way down from cell 1's highest top. That top is still counted, but the gas wouldn't stay whole on that path.", "At cell 1's highest top, the gas has taken 0.8 of an electron, so it's partly an ion, which semilocal functionals tend to favour.", "At cell 1's highest top, some of the gas's spin has passed to the film.", "The search in cell 1 stopped at its limit, so a lower path is more likely to have been missed there.", "The relaxations from the two sides of cell 2's highest top ended in about the same place, so DFT hasn't shown what it joins.", "At cell 2's highest top, the gas has taken 0.6 of an electron, so it's partly an ion, which semilocal functionals tend to favour.", "At cell 2's highest top, some of the gas's spin has passed to the film.", "In r²SCAN+rVV10 the gas stops in a dip beside cell 2's highest top, and the top beyond that dip wasn't found, so the value is only a lower bound for that path.", "The search in cell 2 stopped at its limit, so a lower path is more likely to have been missed there.", "At cell 3's highest top, the gas has taken 0.5 of an electron, so it's partly an ion, which semilocal functionals tend to favour.", "At cell 3's highest top, some of the gas's spin has passed to the film.", "The search in cell 3 stopped at its limit, so a lower path is more likely to have been missed there.", "Across cell 4's highest top the gas's centre moves only 0.4 Å, so there it only turns or shifts, and a lower path may avoid that.", "At cell 4's highest top, the gas has taken 0.3 of an electron, so it's partly an ion, which semilocal functionals tend to favour.", "In r²SCAN+rVV10 the gas stops in a dip beside cell 4's highest top, and the top beyond that dip wasn't found, so the value is only a lower bound for that path.", "The search in cell 4 stopped at its limit, so a lower path is more likely to have been missed there.", "The relaxations from the two sides of cell 5's highest top ended in about the same place, so DFT hasn't shown what it joins.", "At cell 5's highest top, no saddle was accepted, and the energy was still rising along the proposed direction, so that value could be too low or too high.", "At cell 5's highest top, the gas has taken 0.6 of an electron, so it's partly an ion, which semilocal functionals tend to favour.", "At cell 5's highest top, some of the gas's spin has passed to the film.", "The search in cell 5 stopped at its limit, so a lower path is more likely to have been missed there."]}, "run_times": ["r²SCAN+rVV10 relaxation and vibrations of the free gas, in VASP (2 atoms): 442 s on 16 vCPUs (AMD EPYC).", "single points in r²SCAN+rVV10, then rev-vdW-DF2, then r²SCAN, then PBE0-D3(BJ), in VASP, 16 runs (2 to 112 atoms): 340 to 3,001 s each on 16 vCPUs (AMD EPYC, Intel Xeon).", "r²SCAN+rVV10 relaxation of the film alone, in VASP, 11 runs (110 atoms): 95 to 850 s each on 16 vCPUs (AMD EPYC, Intel Xeon).", "the search for sites and paths with the learned potential PET-MAD-S 1.6, 5 runs (112 atoms): 8,736 to 11,136 s each on 16 vCPUs (AMD EPYC, Intel Xeon).", "r²SCAN+rVV10 relaxation of the gas at a site, in VASP, 10 runs (112 atoms): 249 to 718 s each on 16 vCPUs (AMD EPYC, Intel Xeon).", "r²SCAN+rVV10 search for the saddle at a top, in VASP, 61 runs (112 atoms): 603 to 27,187 s each on 16 vCPUs (AMD EPYC, Intel Xeon).", "r²SCAN+rVV10 relaxations from both sides of the highest top, in VASP, 5 runs (112 atoms): 1,137 to 3,914 s each on 16 vCPUs (AMD EPYC).", "single points in r²SCAN+rVV10, in VASP, 10 runs (110 atoms): 142 to 282 s each on 16 vCPUs (AMD EPYC, Intel Xeon).", "r²SCAN+rVV10 vibrations of the gas in the held film, in VASP, 10 runs (112 atoms): 760 to 1,341 s each on 16 vCPUs (AMD EPYC, Intel Xeon)."]}